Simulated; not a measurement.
{"formula": "Rb4CuCo2O7", "space_group": "P-1", "property": "band gap", "method": {"name": "HSE06, without phonons or spin–orbit coupling", "program": "dft", "known_error": "In our tests on 44 magnetic insulators of 3d metals, HSE06 missed the measured gap, mostly an edge of absorption, by 0.7 eV on average, and was usually too wide."}, "notes": ["Whether the gap is direct is judged in the zone of the magnetic cell, which is twice as large as the crystal's primitive cell and folds its bands.", "Excitations within a partly filled d shell can absorb light far below this gap.", "The remaining notes are on the crystal's structure and ground state.", "r²SCAN binds monovalent Cu in oxides too weakly against divalent Cu and the metal, by about 0.1 eV for each Cu atom in our test against measurement. So it makes Cu₂O unstable against CuO and Cu, though the real one is stable.", "r²SCAN+U can choose the wrong magnetic order, or give one to a crystal that really has none."], "caution": "The crystal's structure or ground state is in some doubt; see the notes after the results.", "values": {"band_gap_eV": 2.82, "gap_type": "indirect, but nearly direct", "least_direct_gap_eV": 2.84, "sizes_of_the_largest_moments_within_atomic_spheres_μB": {"Co": 2.98, "Cu": 0.68, "O": 0.5}}, "structure": {"cell": {"a": 6.344, "b": 7.241, "c": 7.241, "alpha": 115.38, "beta": 98.6, "gamma": 106.77}, "sites": [["Rb", "2i", 0.194, 0.4242, 0.7773], ["Rb", "2i", 0.453, 0.9427, 0.7203], ["Cu", "1a", 0, 0, 0], ["Co", "2i", 0.2677, 0.4197, 0.2667], ["O", "1h", 0.5, 0.5, 0.5], ["O", "2i", 0.012, 0.752, 0.7483], ["O", "2i", 0.2789, 0.6571, 0.2545], ["O", "2i", 0.2961, 0.2105, 0.0301]], "relaxed_in": "r²SCAN+U (U = 2.3 eV on Co)", "starting_structure": "a calculated one from the Open Quantum Materials Database"}, "ground_state": {"method": "r²SCAN+U", "program": "dft", "energy_above_hull_meV_per_atom": 66, "band_gap_eV": 1.2, "magnetic_order": "antiferromagnetic", "kind_of_order_is_decided_in_this_method": false}, "notes_on_the_results": {"notes": ["The remaining notes are on the crystal's structure and ground state.", "Started from a learned potential's guess instead, DFT relaxes the crystal into another form, with space group P-1 and 19.70 Å³ per atom, which is 15 meV per atom lower, and which the energy above the hull doesn't count."]}, "run_times": {"this_property": ["HSE06 single point with band energies (28 atoms, 18 k-points, bands at 6 k-points, spin-polarised): 54 s on 32 vCPUs (Intel Xeon)."]}}